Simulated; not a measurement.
{"formula": "Mg2Rh5SiP2", "space_group": "P4/mbm", "property": "relaxed structure and formation energy", "method": {"name": "r²SCAN", "program": "dft", "known_error": "On compounds other than oxides and halides in our tests, it missed measured formation enthalpies by 0.06 eV per atom and volumes by 1.6% on average. Its competing phases and elements may have used any of our builds. Put on one zero, their energies agreed within 0.13 meV per atom in nine of ten, but about one magnetic run in fifty ended in another state."}, "notes": ["A learned potential took the relaxation's first steps, and DFT finished it. No distortion of lower symmetry was looked for, except any that an order of spins or orbitals brings, so the crystal may be unstable against one.", "The hull is built from a list of measured and predicted phases of these elements, in the same method. Most of those were relaxed by a learned potential and then loosely by DFT, which in a few left the potential's cell as it was.", "In our tests the cohesive energies of 22 transition metals missed by 0.4 eV per atom on average, and a compound carries its elements' errors in proportion.", "The states at the Fermi level are averaged over about 0.1 eV.", "A label such as Rh1 counts that element's sites, in the structure's order.", "Our list of phases has no other structure of this formula, so none was compared."], "structure": {"cell": {"a": 9.186, "c": 3.348}, "sites": [["Mg", "4g", 0.1712, 0.6712, 0], ["Rh", "2c", 0, 0.5, 0.5], ["Rh", "8j", 0.0734, 0.2045, 0.5], ["Si", "2a", 0, 0, 0], ["P", "4g", 0.3705, 0.8705, 0]], "relaxed_in": "r²SCAN", "before_relaxation": {"source": "a calculated one from the Alexandria database", "space_group": "P4/mbm", "cell": {"a": 9.262, "c": 3.372}, "sites": [["Mg", "4g", 0.1713, 0.6713, 0], ["Rh", "2c", 0, 0.5, 0.5], ["Rh", "8j", 0.0733, 0.204, 0.5], ["Si", "2a", 0, 0, 0], ["P", "4g", 0.3706, 0.8706, 0]]}}, "values": {"formation_energy_eV_per_atom": -0.735, "energy_above_hull_meV_per_atom": 94, "cohesive_energy_eV_per_atom": 4.94, "band_gap_eV": 0.0, "states_at_fermi_level_per_eV_per_atom": 0.3, "unenhanced_sommerfeld_coefficient_mJ_per_K2_per_mol_of_atoms": 0.72, "density_g_per_cm3": 7.68, "volume_Å3_per_atom": 14.13, "magnetic_order": "none", "dimensions_of_bonding": 3, "is_polar": false, "nearest_neighbours_Å": {"Rh–P": 2.32, "Mg–P": 2.59, "Rh–Si": 2.61}, "neighbours": {"Mg": "3 P (1 at 2.59 and 2 at 2.79 Å) and 6 Rh (2 at 2.78 and 4 at 2.90 Å)", "Rh1": "4 P at 2.37 Å, 4 Mg at 2.78 Å and 4 Rh at 2.80 Å", "Rh2": "2 P at 2.32 Å (92° apart), 2 Si at 2.61 Å, 4 Rh (1 at 2.80, 2 at 2.82 and 1 at 2.89 Å) and 2 Mg at 2.90 Å", "Si": "8 Rh at 2.61 Å [cube]", "P": "6 Rh (4 at 2.32 and 2 at 2.37 Å) and 3 Mg (1 at 2.59 and 2 at 2.79 Å)"}, "shortest_distances_of_other_pairs_Å": {"Mg–Mg": 3.35, "Si–Si": 3.35, "Mg–Si": 3.41}, "lowest_mixture_of_other_formulas": [{"formula": "Mg4Rh4P3", "space_group": "C2/c", "share_of_atoms": 0.44, "formation_energy_eV_per_atom": -0.817, "structure_is_from": "our own calculations"}, {"formula": "Rh2P", "space_group": "Fm-3m", "share_of_atoms": 0.24, "formation_energy_eV_per_atom": -0.844, "structure_is_from": "the Materials Project"}, {"formula": "MgRh4Si2", "space_group": "Pnma", "share_of_atoms": 0.21, "formation_energy_eV_per_atom": -0.825, "structure_is_by_analogy": true}, {"formula": "MgRh6Si4", "space_group": "P-6m2", "share_of_atoms": 0.11, "formation_energy_eV_per_atom": -0.847, "structure_is_from": "Alexandria"}], "energy_above_that_mixture_meV_per_atom": 94}, "notes_on_the_results": {"notes": ["Through its 3 P, Mg shares edges with 1 Mg and 2 Rh, and corners with 4 Mg (Mg–P–Mg 127°) and 14 Rh. Through its 4 P, Rh1 shares edges with 4 Mg and 6 Rh, and corners with 4 Mg and 8 Rh (Rh–P–Rh 137°). Through its 2 P, Rh2 shares edges with 2 Rh, and corners with 6 Mg and 6 Rh (Rh–P–Rh 92 to 144°). That count leaves out Si.", "The formation energy is relative to hcp Mg, fcc Rh, diamond Si and black P (measured enthalpies usually start from red P or else from white P, which lies higher).", "No lower state came from starting with parallel spins."]}, "run_times": {"relaxation_and_ground_state": ["The learned potential PET-MAD, first guess at the structure, which DFT may not use (20 atoms): 14 s on 4 vCPUs (AMD EPYC).", "r²SCAN single point, 4 runs (20 atoms): from 14 s (108 k-points, light settings) to 55 s (108 k-points, spin-polarised, light settings) on 4 vCPUs (Intel Xeon), summing to 2.1 min.", "r²SCAN single point (20 atoms, 324 k-points): 6 s on 16 vCPUs (AMD EPYC).", "r²SCAN relaxation, 2 runs (20 atoms): 10 s (324 k-points, 6 steps) and 20 s (126 k-points, 5 steps) on 16 vCPUs.", "r²SCAN single point with band energies (20 atoms, 144 k-points, bands at 108 k-points): 17 s on 16 vCPUs (Intel Xeon).", "Together these used 23 vCPU-minutes."]}}